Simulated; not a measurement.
{"formula": "Ba4BiSbAt2", "space_group": "P2/m", "property": "orbital make-up of the electronic states", "method": {"name": "r²SCAN+rVV10, with Löwdin's projections of the states", "program": "our DFT code", "known_error": "In our tests on 61 crystals, our DFT code and VASP agreed within 0.05 eV on a centre and 1 point on a share nine times in ten, but another choice of orbitals often changes a share by 10 to 60% of itself, and typically moves a centre by 0.1 eV, or by 0.3 for an early metal's d and 0.7 for a metal's p."}, "notes": ["Our DFT code projects the states on free atoms' orbitals, made orthogonal by Löwdin's method, and our own script averages over energy, so counts and shares are approximate.", "A shell's centre is the mean energy of the middle 80% of its filled states, over all its element's atoms, and its marks are the means around their 10% and 90% points. Its count includes its share of the bonds, so a formally empty shell has one too.", "Energies are from the valence-band top, and states are counted down to −17 eV. A shell may have gaps between its marks, so its centre is a mean and needn't be a level. Weight in a distant band can pull a mark far out, and the centre too.", "The shares of the highest filled and the lowest empty state are means over any states that are degenerate with them. Those within 0.3 eV can differ, since a flatter band nearby can outweigh that state.", "The rest of the states lies in shells that aren't named, such as most elements' outer s, or in no orbital, as between the atoms. Most metals' empty p shells aren't projected on, so their neighbours' counts and shares take in part of that weight.", "The empty d shell of Ba is projected on for the shares, and not for the counts.", "The d shell of Ba is wide enough to take in part of the neighbours' states, so its weight in the filled states can be too high.", "These states are calculated without spin–orbit coupling, which would split At 6p, Ba 5p, Bi 6p and Sb 5p, and could mix or swap the make-up of the band edges.", "The remaining notes are on the crystal's structure and ground state.", "Nearly all the compounds of At from which the hull is built are copies of like elements' compounds, so a missing competing phase is likelier than usual.", "Spin–orbit coupling, left out unless a result names it, is strong in At. In our r²SCAN tests it raised four astatides' formation energies by 0.2 eV per At atom, lowered KAtF₄'s by as much, and narrowed the astatides' gaps by up to 0.9 eV.", "The ground state's two gaps alone don't show whether spin–orbit coupling has inverted the bands.", "Without spin–orbit coupling, the gap in r²SCAN+rVV10 of a compound of Pb, Bi or Po can be far wider than the real one, as it is in PbTe and Bi₂Te₃.", "With spin–orbit coupling a gap in r²SCAN+rVV10 is usually too narrow, unless the bands are inverted, so it needn't be nearer the real one than the gap without."], "values": {"filled_shells": {"Ba 5p": {"electrons_per_atom": 6.0, "centre_eV": -13.41, "lower_mark_eV": -13.6, "upper_mark_eV": -13.3}, "Bi 6s": {"electrons_per_atom": 1.8, "centre_eV": -8.96, "lower_mark_eV": -9.7, "upper_mark_eV": -8.9}, "Bi 6p": {"electrons_per_atom": 5.0, "centre_eV": -0.43, "lower_mark_eV": -1.1, "upper_mark_eV": -0.1}, "Sb 5s": {"electrons_per_atom": 1.8, "centre_eV": -7.38, "lower_mark_eV": -7.7, "upper_mark_eV": -7.3}, "Sb 5p": {"electrons_per_atom": 5.0, "centre_eV": -0.55, "lower_mark_eV": -1.1, "upper_mark_eV": -0.2}, "At 6p": {"electrons_per_atom": 5.7, "centre_eV": -3.48, "lower_mark_eV": null, "upper_mark_eV": -3.2}}, "shares_within_0.3_eV_of_the_valence_band_top_percent": {"Bi 6p": 42, "Ba 5d": 29, "Sb 5p": 25, "At 6p": 1, "the rest": 3}, "shares_within_0.3_eV_of_the_conduction_band_bottom_percent": {"Ba 5d": 93, "At 6p": 1, "Bi 6p": 1, "Sb 5p": 1, "the rest": 5}, "shares_of_the_highest_filled_state_percent": {"Bi 6p": 66, "Ba 5d": 27, "At 6p": 4, "Sb 5p": 1, "the rest": 2}, "shares_of_the_lowest_empty_state_percent": {"Ba 5d": 96, "the rest": 4}}, "structure": {"cell": {"a": 8.858, "b": 5.1, "c": 8.835, "beta": 109.42}, "sites": [["Ba", "2m", 0.2144, 0, 0.7359], ["Ba", "2n", 0.2156, 0.5, 0.2408], ["Bi", "1a", 0, 0, 0], ["Sb", "1f", 0, 0.5, 0.5], ["At", "1e", 0.5, 0.5, 0], ["At", "1g", 0.5, 0, 0.5]], "relaxed_in": "r²SCAN+rVV10", "starting_structure": "a guess, made by putting other elements into another crystal's structure, with its cell estimated from like compounds, by learned potentials and a fit to DFT's volumes"}, "ground_state": {"method": "r²SCAN+rVV10", "program": "our DFT code", "energy_above_hull_meV_per_atom": 0, "magnetic_order": "none"}, "notes_on_the_results": {"notes": ["Part of At 6p lies far down, among the s bands, which pull its lower mark down to −3.9 eV, so that isn't given as a value.", "The highest energy at which Ba 5p holds most of the states is −13.25 eV, and the next band begins 4.20 eV above that."]}, "run_times": {"this_property": ["Our DFT code, r²SCAN+rVV10 single point with density of states, 2 runs (8 atoms, 45 k-points, 539-point k-mesh for the density of states): 48 to 54 s each on 16 vCPUs (Intel Xeon).", "Of these, the runs added for the analysis of the shells (methods run: r²SCAN+rVV10) used 13 vCPU-minutes.", "Of these, the runs added for the analysis of the band edges (methods run: r²SCAN+rVV10) used 14 vCPU-minutes.", "A calculation may also rest on runs that weren't added for it."]}}